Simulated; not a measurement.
{"formula": "Pb2Te3", "space_group": "C2/c", "property": "phonon spectrum", "method": {"name": "harmonic phonons by finite displacements in r²SCAN+rVV10", "program": "The DFT code for the forces and phonopy 4.13 for the interpolation, with our own scripts for the force constants and sums", "known_error": "In our tests of r²SCAN on insulators without moments, the highest optical frequency at Γ, without any longitudinal shift, was typically 1.3% from the measured one (91 crystals) and the entropy at 298 K 1.2% (62), with nine in ten within about 6 and 4%, but one soft polar mode was 30% too low."}, "notes": ["The force constants are from frozen waves at 6 distinct wavevectors, on a superlattice that is at least 12 Å across.", "The LO–TO splitting is from Born charges and ε∞ found by perturbation theory with r²SCAN.", "The sums over the modes are given whether or not the crystal survives to each temperature, and leave out anharmonicity and thermal expansion.", "An instability between the calculated wavevectors could be missed, as could a weak one to a uniform strain.", "The Debye temperature is that of a Debye spectrum with the same mean frequency, and can lie far from the usual one, which rests on the sound waves.", "Wavevectors q are in the reciprocal axes of the conventional cell.", "The vibrations are calculated without spin–orbit coupling, which can shift them with such heavy atoms.", "The remaining notes are on the crystal's structure and ground state.", "The ground state's two gaps alone don't show whether spin–orbit coupling has inverted the bands.", "Without spin–orbit coupling, the gap in r²SCAN+rVV10 of a compound of Pb, Bi or Po can be far wider than the real one, as it is in PbTe and Bi₂Te₃.", "With spin–orbit coupling a gap in r²SCAN+rVV10 is usually too narrow, unless the bands are inverted, so it needn't be nearer the real one than the gap without."], "caution": "Some of these results are doubtful; see the notes after them.", "values": {"has_imaginary_modes": null, "highest_frequency_cm-1": 165, "optical_frequencies_at_gamma_cm-1": [18, 23, 29, 32, 37, 43, 44, 48, 52, 53, 54, 55, 64, 65, 71, 77, 78, 80, 84, 86, 93, 98, 100, 104, 106, 161, 164], "frequencies_at_zone_boundary_cm-1": {"q = (1/2, 1/2, 1/2)": [5, 20, 22, 27, 28, 34, 36, 43, 45, 46, 59, 60, 62, 63, 66, 70, 72, 74, 75, 79, 84, 89, 94, 100, 101, 106, 109, 110, 159, 165], "q = (1/2, 1/2, 0)": [9, 21, 27, 30, 34, 34, 39, 40, 46, 48, 52, 55, 61, 61, 66, 68, 72, 75, 83, 84, 94, 94, 96, 96, 100, 106, 106, 110, 162, 162], "q = (1, 0, 0)": [15, 27, 29, 30, 33, 37, 43, 43, 52, 54, 55, 55, 68, 71, 71, 73, 73, 84, 89, 93, 96, 99, 100, 101, 105, 106, 107, 116, 158, 164], "q = (1, 0, 1/2)": [16, 16, 37, 37, 38, 38, 48, 48, 49, 49, 61, 61, 63, 63, 70, 70, 85, 85, 94, 94, 98, 98, 101, 101, 104, 104, 109, 109, 161, 161], "q = (0, 0, 1/2)": [19, 19, 21, 21, 29, 29, 37, 37, 45, 45, 48, 48, 54, 54, 62, 62, 72, 72, 83, 83, 86, 86, 94, 94, 99, 99, 110, 110, 162, 162]}, "dispersion_cm-1": {"(ζ, 0, 0)": {"ζ = 0": [0, 0, 0, 18, 23, 29, 32, 37, 43, 44, 49, 52, 54, 55, 61, 64, 71, 75, 78, 80, 84, 86, 93, 95, 98, 104, 106, 107, 161, 164], "ζ = 1/2*": [13, 20, 21, 24, 34, 38, 41, 42, 46, 47, 54, 54, 58, 63, 67, 69, 75, 78, 82, 86, 90, 94, 97, 97, 100, 104, 108, 110, 161, 162], "ζ = 1": [15, 27, 29, 30, 33, 37, 43, 43, 52, 54, 55, 55, 68, 71, 71, 73, 73, 84, 89, 93, 96, 99, 100, 101, 105, 106, 107, 116, 158, 164]}, "(0, ζ, 0)": {"ζ = 0": [0, 0, 0, 18, 23, 30, 32, 37, 43, 46, 48, 52, 53, 54, 55, 65, 67, 74, 77, 78, 84, 86, 93, 95, 100, 104, 106, 114, 161, 164], "ζ = 1/2*": [11, 20, 29, 33, 38, 40, 40, 42, 49, 49, 51, 54, 55, 61, 66, 70, 72, 81, 84, 87, 87, 94, 95, 96, 99, 100, 106, 110, 159, 164], "ζ = 1": [15, 27, 29, 30, 33, 37, 43, 43, 52, 54, 55, 55, 68, 71, 71, 73, 73, 84, 89, 93, 96, 99, 100, 101, 105, 106, 107, 116, 158, 164]}, "(0, 0, ζ)": {"ζ = 0": [0, 0, 0, 23, 23, 29, 32, 37, 43, 44, 52, 52, 54, 55, 56, 64, 71, 75, 78, 80, 84, 86, 93, 98, 99, 104, 106, 112, 161, 164], "ζ = 1/4*": [10, 13, 22, 23, 23, 29, 32, 37, 41, 45, 50, 52, 52, 58, 58, 66, 67, 74, 79, 82, 84, 87, 92, 96, 97, 105, 106, 112, 161, 163], "ζ = 1/2": [19, 19, 21, 21, 29, 29, 37, 37, 45, 45, 48, 48, 54, 54, 62, 62, 72, 72, 83, 83, 86, 86, 94, 94, 99, 99, 110, 110, 162, 162]}}, "density_of_states": {"bin_width_cm-1": 10, "percent_of_modes": [1, 4, 7, 10, 11, 9, 10, 9, 8, 11, 11, 2, 0, 0, 0, 1, 5]}, "mean_frequency_cm-1": 71, "mean_frequency_by_element_cm-1": {"Pb": 53, "Te": 84}, "debye_temperature_of_the_mean_frequency_K": 137, "widest_gap_cm-1": 42, "branch_groups": [{"branches": 28, "range_cm-1": [0, 116], "kinetic_energy_percent": {"Te": 57, "Pb": 43}}, {"branches": 2, "range_cm-1": [158, 165], "kinetic_energy_percent": {"Te": 100}}], "zero_point_energy_meV_per_atom": 13.2, "vibrational_free_energy_meV_per_atom": {"50 K": 10, "100 K": -2, "200 K": -42, "298 K": -94, "600 K": -298, "1000 K": -629}, "vibrational_entropy_J_per_K_mol_atoms": {"50 K": 15.4, "100 K": 29.5, "200 K": 45.8, "298 K": 55.6, "600 K": 72.9, "1000 K": 85.7}, "isochoric_heat_capacity_J_per_K_mol_atoms": {"50 K": 17.6, "100 K": 22.5, "200 K": 24.3, "298 K": 24.6, "600 K": 24.9, "1000 K": 24.9}, "isochoric_specific_heat_at_298_K_J_per_g_K": 0.155, "mean_on_site_force_constant_N_per_m": {"Pb": 42, "Te": 63}, "rms_displacement_along_one_axis_at_298_K_Å": null, "rms_displacement_along_one_axis_at_0_K_Å": null, "rms_displacement_by_axis_at_298_K_Å": null}, "structure": {"cell": {"a": 10.851, "b": 6.929, "c": 9.531, "beta": 108.24}, "sites": [["Pb", "8f", 0.1175, 0.1962, 0.1204], ["Te", "4e", 0, 0.8515, 0.25], ["Te", "8f", 0.166, 0.4003, 0.4332]], "relaxed_in": "r²SCAN+rVV10", "starting_structure": "a calculated one from the Alexandria database"}, "ground_state": {"method": "r²SCAN+rVV10", "program": "dft", "energy_above_hull_meV_per_atom": 78, "magnetic_order": "none"}, "notes_on_the_results": {"notes": ["No mode is imaginary at the wavevectors that were calculated. Between them the interpolation dips to 5i cm⁻¹ in a few modes, which is probably its own error. Calculated directly at q = (1/4, 0, 0), where it gave 4i, the lowest mode is 12 cm⁻¹.", "The mode of 5 cm⁻¹ at q = (1/2, 1/2, 1/2) is within the calculation's noise of zero, and so might be imaginary.", "The optical frequencies at Γ are without the shift of the longitudinal modes, which takes none above the highest.", "The zone's boundary is listed only where a wave doubles the cell. The softest mode there has 56% of its kinetic energy on Pb and 44% on Te.", "The displacements are unsettled and may be far off, and the sums at 50 to 200 K are less sure than the rest, since they rest on the longest waves, which the interpolation makes too soft.", "The dispersion's lines are in the reciprocal axes of the conventional cell, and run from Γ up to the wave that doubles the primitive cell. A point with * is interpolated, which is least sure for the lowest branches, and can make a real mode imaginary. At ζ = 0 the longitudinal modes have their shift for that direction. Here the interpolation may well make the lowest modes too soft."]}, "run_times": {"this_property": ["r²SCAN+rVV10 single point, 82 runs: from 14 s (10 atoms, 192 k-points) to 4.4 min (80 atoms, 24 k-points) on 16 vCPUs, summing to 85 min.", "r²SCAN DFPT permittivity and Born charges with their ground state (10 atoms, 120 k-points, further k-points of its own for the field's response): 2.4 min on 16 vCPUs (AMD EPYC).", "phonopy, phonon spectrum and thermal properties from given force constants (10 atoms): 3 s on 4 vCPUs (AMD EPYC).", "phonopy, phonon density of states from given force constants (10 atoms): 2 s on 4 vCPUs (AMD EPYC).", "phonopy, phonon dispersion from given force constants (10 atoms): 2 s on 4 vCPUs (AMD EPYC).", "Together these used 23 vCPU-hours."]}}